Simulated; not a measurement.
{"formula": "RbAgPuSe3", "space_group": "Cmcm", "property": "refractive index and optical absorption", "method": {"name": "r²SCAN+rVV10 by independent particles, moved to HSE06's gap, without excitons, local fields, phonons or spin–orbit coupling", "program": "dft", "known_error": "We have no test on magnets, and in our tests on 54 other crystals with direct gaps over 1.2 eV, it missed the refractive index measured below the gap by 3% on average."}, "notes": ["Spin–orbit coupling, which is left out, splits a partly filled f shell, and may change the gap and this spectrum markedly.", "The onsets share the error of HSE06's gap. We have no test on such magnets, and in our tests on four magnetic dioxides of actinides HSE06 missed the measured gap by 0.3 eV on average.", "The remaining notes are on the crystal's structure and ground state.", "A partly filled 5f shell has several states in r²SCAN, and a calculation can end in one that is up to 0.1 eV per atom above the lowest, with another gap and another ranking of the magnetic orders.", "r²SCAN puts the filled 5f levels of plutonium too high and the empty ones too low, so the real gap may be much wider than r²SCAN's.", "r²SCAN+rVV10 can choose the wrong magnetic order, or give one to a crystal that really has none."], "caution": "Some of these results are doubtful; see the notes after them.", "values": {"refractive_index_at_long_wavelengths": 2.83, "electronic_permittivity": 8.0, "refractive_index_at_589_nm": 2.27, "refractive_index_at_589_nm_by_polarisation": {"along a": 2.5, "along b": 2.56, "along c": 2.04}, "birefringence_at_long_wavelengths": 0.709, "birefringence_at_589_nm": 0.514, "abbe_number": null, "onset_of_direct_absorption_at_1_per_μm_eV": 1.28, "onset_above_band_gap_eV": 0.33, "onset_of_direct_absorption_at_10_per_μm_eV": 1.51, "direct_absorption_at_589_nm_per_μm": 25, "efficiency_of_an_ideal_solar_cell_0.5_μm_thick_by_direct_absorption_percent": 22.2}, "structure": {"cell": {"a": 4.249, "b": 14.728, "c": 10.815}, "sites": [["Rb", "4c", 0, 0.2536, 0.25], ["Ag", "4c", 0, 0.5429, 0.25], ["Pu", "4a", 0, 0, 0], ["Se", "4c", 0, 0.9357, 0.25], ["Se", "8f", 0, 0.3738, 0.54]], "relaxed_in": "r²SCAN+rVV10", "starting_structure": "a calculated one from the Open Quantum Materials Database"}, "ground_state": {"method": "r²SCAN+rVV10", "program": "dft", "energy_above_hull_meV_per_atom": 0, "magnetic_order": "antiferromagnetic"}, "notes_on_the_results": {"notes": ["Every transition is moved up by 0.71 eV, which makes the least direct gap 1.16 eV, as in HSE06. The band gap in HSE06 is 0.95 eV, and without phonons nothing is absorbed between the two.", "The transition across r²SCAN+rVV10's least direct gap is forbidden or nearly so: its Kane energy 2|p|²/m is under 0.01 eV. No transition at that point up to 3.0 eV higher has a mean Kane energy of 1 eV.", "Some polarisation reaches 1 per μm at 1.27 eV, and at 1.73 eV all of them do, a spread of 0.46 eV. By axis, it is first reached at 1.27 eV along a, 1.73 eV along b and 1.31 eV along c.", "Up to 8 eV, the mean ε₂, smoothed by 0.1 eV, has peaks of 8.6 at 1.8 eV, 5.2 at 4.3 eV, 5.9 at 5.2 eV and 6.9 at 6.0 eV.", "Light of 589 nm lies above the direct gap, so the index there is the real part of a complex one, which we haven't tested and which can change fast with the wavelength. The mean index doesn't rise from 656 nm to 486, where it is 2.74 and 2.29, so it has no Abbe number.", "Sunlight (AM1.5G) offers 50.7 mA/cm² above the band gap of 0.95 eV, of which a film 500 nm thick on a mirror, with no reflection at its front, absorbs 36.6 by direct transitions. With only the radiative loss of a perfect absorber with that gap, a film's efficiency would be 22.2%. That is as uncertain as the absorption near the edge.", "The shift exceeds the gap that it corrects, so the strength of the absorption near the edge is uncertain. Where that absorption is strong, the index is uncertain too, even at long wavelengths. In a magnet one shift for all transitions is crude, and those within an ion's own shell, which colour many such crystals, are missing. With Pu, spin–orbit coupling could lower the edge by anything from almost nothing to about 1.2 eV, and no value from this spectrum is corrected for that. If p, d or f levels of Pu form a band edge, spin–orbit coupling mixes them, which can brighten a weak or forbidden transition, though not one that parity forbids, and can shrink the spread between polarisations. r²SCAN+rVV10 misplaces the f levels of Pu, so the transitions from or to them are unreliable.", "The remaining notes are on the crystal's structure and ground state.", "The ground state's moments on plutonium are the spins alone, without the orbital moments that spin–orbit coupling brings. The real moments on plutonium, and their order, may be quite different, or they may vanish.", "The ground state's band edges weren't searched for again with spin–orbit coupling, so its gap with that may be too wide."]}, "run_times": {"this_property": ["HSE06 single point with band energies, 2 runs (24 atoms, 12 k-points, bands at 6 k-points, spin-polarised): 22 to 26 min each on 32 vCPUs (Intel Xeon).", "PBEsol+U single point, 2 runs (24 atoms, 6 k-points, spin-polarised): 64 s to 2.3 min each on 4 vCPUs (Intel Xeon).", "PBEsol+U search for the lowest filling of the orbitals (24 atoms, 6 k-points, spin-polarised, light settings): 7.1 min on 4 vCPUs (Intel Xeon).", "r²SCAN+rVV10 single point with independent-particle optics, 2 runs (24 atoms, 60 k-points, spin-polarised): 4.3 min (1 k-point for the optics, 79 empty bands) and 44 min (168 empty bands, k·p interpolation between the k-points) on 16 vCPUs (Intel Xeon).", "Together these used 40 vCPU-hours."]}}